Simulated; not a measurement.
{"formula": "KBe2PH2", "space_group": "Cmcm", "property": "Bader charges", "method": {"name": "r²SCAN, with Bader's analysis of the density", "program": "our DFT code", "known_error": "In our tests on over 100 crystals, our DFT code's and VASP's mean charges of an element differed by 0.01 e in the median, and by about 0.3 e at most, in perchlorates, where our DFT code's match a calculation with all the electrons."}, "notes": ["A Bader charge is not an oxidation state: in a salt it's usually smaller, and in an alloy it also counts how the atoms share the space.", "Our own script averages the atoms' charges, and gives any maximum of the density on a bond between two like atoms of a non-metal or metalloid to those atoms.", "The remaining notes are on the crystal's structure and ground state.", "The gap in r²SCAN is typically 20 to 30% too narrow, by our tests."], "structure": {"cell": {"a": 6.917, "b": 11.982, "c": 4.342}, "sites": [["K", "4c", 0, 0.1767, 0.25], ["Be", "8e", 0.3349, 0, 0], ["P", "4c", 0, 0.6238, 0.25], ["H", "8g", 0.2057, 0.9532, 0.25]], "relaxed_in": "r²SCAN", "starting_structure": "a calculated one from the Alexandria database"}, "values": {"mean_charges_e": {"K": 0.82, "Be": 1.63, "P": -2.33, "H": -0.87}, "mean_basin_volumes_Å3": {"K": 21.9, "Be": 2.1, "P": 38.5, "H": 12.7}}, "ground_state": {"method": "r²SCAN", "program": "our DFT code", "energy_above_hull_meV_per_atom": 0, "magnetic_order": "none"}, "run_times": {"this_property": ["Our DFT code, r²SCAN single point with Bader charges (12 atoms, 224 k-points): 13 s on 4 vCPUs (Intel Xeon)."]}}